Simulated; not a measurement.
{"formula": "Sn3(P2O7)2", "space_group": "P-1", "property": "electric field gradients and quadrupole couplings", "method": {"name": "r²SCAN+rVV10", "program": "dft", "known_error": "In our tests on 74 crystals, 83 quadrupole couplings of various elements lay typically 10% from the measured ones, and within 25% four times in five, though small ones can be far off."}, "notes": ["The gradients are for atoms at rest. Vzz is the tensor's principal value of largest size. A coupling is the size of eQVzz/h, for the isotope's tabulated quadrupole moment Q (Stone, IAEA, INDC(NDS)-0833, 2021). A site's number counts its element's sites in the structure's order.", "Spin–orbit coupling is left out, which can move the gradients at and beside Sn. In our tests it moved some heavy elements' by next to nothing, and Bi's in Bi₂Se₃ by over half.", "The remaining notes are on the crystal's structure and ground state.", "The gap in r²SCAN+rVV10 is typically 20 to 30% too narrow, by our tests."], "caution": "The crystal's structure or ground state is in some doubt; see the notes after the results.", "values": {"sites": {"Sn1": {"Vzz_1e21_V_per_m2": 7.99, "asymmetry": 0.6}, "Sn2": {"Vzz_1e21_V_per_m2": -22.7, "asymmetry": 0.5}, "P1": {"Vzz_1e21_V_per_m2": 6.51, "asymmetry": 0.24}, "P2": {"Vzz_1e21_V_per_m2": 5.82, "asymmetry": 0.39}, "O1": {"Vzz_1e21_V_per_m2": 9.06, "asymmetry": 0.72, "Vzz_axis": "towards a neighbouring P", "isotope": "17O", "quadrupole_coupling_size_MHz": 5.61, "highest_NQR_line_MHz": 1.56}, "O2": {"Vzz_1e21_V_per_m2": 11.7, "asymmetry": 0.43, "Vzz_axis": "at 15° to its shortest bond (to P)", "isotope": "17O", "quadrupole_coupling_size_MHz": 7.27, "highest_NQR_line_MHz": 2.11}, "O3": {"Vzz_1e21_V_per_m2": 11.7, "asymmetry": 0.38, "Vzz_axis": "at 14° to its shortest bond (to P)", "isotope": "17O", "quadrupole_coupling_size_MHz": 7.23, "highest_NQR_line_MHz": 2.11}, "O4": {"Vzz_1e21_V_per_m2": 15.8, "asymmetry": 0.04, "Vzz_axis": "towards a neighbouring P", "isotope": "17O", "quadrupole_coupling_size_MHz": 9.79, "highest_NQR_line_MHz": 2.94}, "O5": {"Vzz_1e21_V_per_m2": 10.7, "asymmetry": 0.1, "Vzz_axis": "towards a neighbouring P", "isotope": "17O", "quadrupole_coupling_size_MHz": 6.6, "highest_NQR_line_MHz": 1.97}, "O6": {"Vzz_1e21_V_per_m2": 12.7, "asymmetry": 0.13, "Vzz_axis": "towards a neighbouring P", "isotope": "17O", "quadrupole_coupling_size_MHz": 7.88, "highest_NQR_line_MHz": 2.36}, "O7": {"Vzz_1e21_V_per_m2": 8.87, "asymmetry": 0.66, "Vzz_axis": "at 15° to its shortest bond (to P)", "isotope": "17O", "quadrupole_coupling_size_MHz": 5.49, "highest_NQR_line_MHz": 1.54}}}, "structure": {"cell": {"a": 5.483, "b": 6.984, "c": 9.006, "alpha": 90.8, "beta": 83.35, "gamma": 68.28}, "sites": [["Sn", "1a", 0, 0, 0], ["Sn", "2i", 0.1545, 0.6077, 0.3292], ["P", "2i", 0.2354, 0.6446, 0.7178], ["P", "2i", 0.3462, 0.3079, 0.9602], ["O", "2i", -0.0742, 0.4198, 0.386], ["O", "2i", 0.0681, 0.852, 0.7987], ["O", "2i", 0.1938, 0.1801, 0.9073], ["O", "2i", 0.3218, 0.4731, 0.8357], ["O", "2i", 0.2343, 0.4181, 0.1101], ["O", "2i", 0.3558, 0.8135, 0.0604], ["O", "2i", 0.4908, 0.6437, 0.6332]], "relaxed_in": "r²SCAN+rVV10", "starting_structure": "a calculated one from the Materials Project"}, "ground_state": {"method": "r²SCAN+rVV10", "program": "dft", "energy_above_hull_meV_per_atom": 47, "magnetic_order": "none"}, "notes_on_the_results": {"notes": ["By Löwdin's projections, O2's p orbital along the axis of Vzz holds 1.51 electrons, and the two across it 1.80 each on average; O4's p orbital along the axis of Vzz holds 1.48 electrons, and the two across it 1.84 each on average; O6's p orbital along the axis of Vzz holds 1.51 electrons, and the two across it 1.82 each on average. These counts move charge from anions to cations, so they compare only between sites with like neighbours, and to about 0.03 electron. In our tests such counts followed large changes of a gradient, but not always those of about 10%.", "The remaining notes are on the crystal's structure and ground state.", "The crystal's relaxation moved far from the starting structure.", "The crystal's strongest bonds, judged by their lengths, formed layers before its relaxation, and now form a three-dimensional network.", "Another structure of this formula, one from the Materials Project in space group P2_1/c, lies 15 meV per atom below the crystal."]}, "run_times": {"this_property": ["r²SCAN+rVV10 single point with electric field gradients (21 atoms, 140 k-points): 21 s on 16 vCPUs (Intel Xeon).", "r²SCAN+rVV10 single point (21 atoms, 140 k-points): 26 s on 16 vCPUs (Intel Xeon).", "Together these used 13 vCPU-minutes."]}}